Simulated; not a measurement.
{"property": "hyperfine couplings of a paramagnetic defect, as ESR and ENDOR would see them", "host": "wurtzite AlN", "formula": "AlN", "defect": "Si on a site of Al next to a vacancy of Al", "symbol": "Si_Al–v_Al", "charge": 1, "spin_S": "3/2", "method": "Every coupling is calculated by DFT, and not measured, in the plane-wave PAW program VASP 6.6.1 (a patched build), with the tensors as in Szász, Hornos, Marsman and Gali (Phys. Rev. B 88, 075202). Each is under its method's name: the screened hybrid HSE06; DD-PBE0, an unscreened hybrid with a share of 1/ε∞ = 0.236 of exact exchange (with ε∞ from r²SCAN in our DFT code); the meta-GGA r²SCAN; or the GGA PBEsol. With less exact exchange a trapped carrier tends to spread further. The cell has 160 sites, on r²SCAN's lattice from our DFT code, with the Γ point alone, a cutoff of 400 eV and the PAW files Al_GW, N and Si_GW. The starting structure and the spin came from an earlier search over sites, shapes and spins, in r²SCAN and HSE06 in our DFT code. HSE06 relaxed it at that spin, aiming at forces under 0.05 eV/Å. Each method was then made self-consistent at that one structure and spin, from HSE06's orbitals. To show the one k-point's error, which is probably smaller in the hybrids, PBEsol was also run on a 2×2×2 Monkhorst–Pack mesh. The contact term includes VASP's perturbative term for the core's polarisation at N, which VASP finds with a GGA's potential in every method. It leaves out the frozen core's polarisation at Al and Si. No zero-field splitting is given, since this method can't give one for spins on heavier atoms or on separate anions. The calculation is scalar-relativistic, with no spin–orbit coupling, and so has no g shift and no orbital term. It has no vibrations either. Nuclear spins, moments and abundances are from EasySpin's table, after Stone (IAEA INDC(NDS)-0658 and 0650).", "lab_check": "For nuclei other than transition-metal guests' own, the method passed its check against 73 measured couplings of 45 centres: HSE06's median error in a coupling's size was 7%, with 65 within 30%. DD-PBE0's was 7%, r²SCAN's 10% and PBEsol's 19%. HSE06's median error in 16 measured quadrupole couplings' sizes was 8%, and 58 of 71 centres had the point group of their source's model. Signs weren't checked, and many of the measured values were read from abstracts or from others' tables. Another 8 measured centres have no finished calculation.", "known_error": "In tests in HSE06 on a few centres, the largest coupling of the atom with the most spin changed by up to 7% in a cell twice as large (5 centres, in SiC, AlN, Si₃N₄ and HfO₂), by up to 3% with a higher cutoff and finer grids (9 centres), and by under 1% when relaxed further (10). In the first two of those tests, weaker couplings changed by up to 11% and 6%. All of those were at the Γ point. For five more centres in smaller cells of InGaZnO₄, In₂O₃ and ZnO, three of them at a mean-value point, the higher cutoff and finer grids changed none by over 4%. In narrower gaps the spin reaches further, and the errors are larger: for Se⁺ in Si, in PBEsol, 512 sites on a mesh changed the nearest Si's coupling by about 20%, and a weaker one by over a factor of two. Each PAW file was tested on a few small radicals or free ions, against all-electron X2C in PySCF in the same functional, with the coupling's operator by our own code. Each isotope below has VASP's error in a for the worst test with s-like spin, and for the worst with pure p or d spin, whose a comes from polarisation alone, where there was such a test. Those errors are percentages of the all-electron HSE06 value, and a positive one lies on the side away from zero. With p or d spin, much of r²SCAN's and PBEsol's difference from HSE06 in a is this error in the core's treatment, so b and the atoms' spins compare the functionals more fairly. The field gradients weren't tested in that way. Quadrupole couplings of B, Zn, Ga, Ge and In may be somewhat off. Searching 61 defects again, with three times the random moves, found a lower state at 7 of their 183 stable charges (4%).", "definitions": "Couplings are for H = S·A·I, with the state's whole spin S, and include the sign of the isotope's magnetic moment. The isotropic part a is the contact term. The axial part b is half of the dipolar principal value of largest size, so an axial tensor has a + 2b along its axis and a − b across it. At g = 2, 28.0 MHz splits a line by 1 mT. Vzz is the electric field gradient's principal value of largest size, and η is |Vxx − Vyy|/|Vzz|. In the methods other than HSE06, b and Vzz are from the principal values whose axes lie nearest to HSE06's. An atom's spin is the net spin, in electrons, of all the space that is nearer to it than to any other atom, so a vacancy's is shared among its neighbours. The parts by angular momentum are those within its PAW sphere, which misses much of a diffuse orbital and can take in some of a neighbour's. Places are in Å from the defect's middle. They and the axes are in the Cartesian frame of the primitive cell below. A small v is a vacancy.", "notes": ["Another state, with Sz = 1/2, was relaxed too, and in HSE06 lies 0.01 eV above this one, which is too close to tell which is the ground state. That one has opposed spins, and so is a mixture of spin states, whose own energies usually lie further apart.", "The quadrupole coupling of Al may be somewhat too small, through its PAW file."], "structure_in_HSE06": {"in_words": "One Si lies on a 4-fold site of Al, with 4 N at 1.70 to 1.79 Å. A 4-fold site of Al is empty, 3.10 Å from the Si.", "atoms_as_element_x_y_z_spin": ["Si -1.55 -0.01 0.00 0.00", "N -0.21 -0.89 -0.57 0.12", "N -1.57 1.69 -0.56 0.00", "N -3.05 -0.82 -0.55 0.01", "N -1.57 0.01 1.79 0.00", "N 1.56 2.04 -0.67 0.84", "N 1.56 0.02 2.14 0.81", "N 3.33 -1.01 -0.67 0.84"]}, "spin_on_all_atoms_by_element": {"HSE06": {"Al": 0.02, "N": 2.98, "Si": 0.0}, "DD-PBE0": {"Al": 0.03, "N": 2.98, "Si": 0.0}, "r²SCAN": {"Al": 0.01, "N": 2.99, "Si": 0.0}, "PBEsol": {"Al": 0.07, "N": 2.93, "Si": 0.0}, "PBEsol on the mesh": {"Al": 0.07, "N": 2.93, "Si": 0.0}}, "isotopes": {"²⁹Si": {"I": "1/2", "γ/2π_MHz/T": -8.465, "natural_abundance_percent": 4.6832, "tests_on_radicals": {"with s-like spin": {"all_electron_a_in_HSE06_MHz": -416, "VASP's_error_percent": {"HSE06": 1, "r²SCAN": -5, "PBEsol": 2}}, "with pure p spin": {"all_electron_a_in_HSE06_MHz": -145, "VASP's_error_percent": {"HSE06": 3, "r²SCAN": -15, "PBEsol": 8}}, "VASP's_error_in_b_in_HSE06_percent": -1}}, "¹⁴N": {"I": "1", "γ/2π_MHz/T": 3.078, "Q_barn": 0.02044, "natural_abundance_percent": 99.632, "tests_on_radicals": {"with s-like spin": {"all_electron_a_in_HSE06_MHz": 127, "VASP's_error_percent": {"HSE06": 2, "r²SCAN": 13, "PBEsol": 5}}, "with pure p spin": {"all_electron_a_in_HSE06_MHz": 26.2, "VASP's_error_percent": {"HSE06": 6, "r²SCAN": 67, "PBEsol": 22}}, "VASP's_error_in_b_in_HSE06_percent": 3}}, "²⁷Al": {"I": "5/2", "γ/2π_MHz/T": 11.103, "Q_barn": 0.1466, "natural_abundance_percent": 100.0, "tests_on_radicals": {"with s-like spin": {"all_electron_a_in_HSE06_MHz": 640, "VASP's_error_percent": {"HSE06": -1, "r²SCAN": -5, "PBEsol": 0}}, "with pure p spin": {"all_electron_a_in_HSE06_MHz": -118, "VASP's_error_percent": {"HSE06": 4, "r²SCAN": 11, "PBEsol": -4}}, "VASP's_error_in_b_in_HSE06_percent": 0}}}, "about_the_shells": "No symmetry was imposed on the runs. The approximate point group has those of the crystal's operations that keep the nearby atoms within 0.07 Å (0.2 Å in a flexible network, if its bonds match), and the main spins and their couplings within 15%, in HSE06 or on a mesh if one was run. Spins and tensors are averaged over it, since the supercell and its k-point often have less symmetry than the defect. Where they split like nuclei by more than that, the group found is too low. A shell is the nuclei of one element that lie about as far from the defect's middle and whose principal values match within about 5% of the largest, by symmetry or by chance. Its values are their mean, and its place, neighbours and axis are those of one of them. Only the defect's own atoms, those with the most spin and the most strongly coupled are given, and none that lies nearly as close to the defect's image in the next cell. The values are for one frozen structure, whose spin can be gathered on fewer atoms than ESR finds. A real centre that hops or tunnels between like distortions shows their average, and one on another of the host's sites may differ.", "approximate_point_group": "C1", "shells": [{"nucleus": "²⁹Si", "count": 1, "role": "the defect's own", "place_Å": "-1.55 -0.01 0.00", "from_the_nearest_atom_with_the_most_spin_Å": 5.02, "neighbours": "4 N at 1.70 to 1.79 Å", "spin_on_each_atom": {"HSE06": -0.001, "DD-PBE0": -0.001, "r²SCAN": -0.001, "PBEsol": 0.003, "PBEsol on the mesh": 0.003}, "spin_in_its_sphere_in_HSE06": {"s": -0.001, "p": -0.001, "d": 0.002}, "isotropic_a_MHz": {"HSE06": 2.53, "DD-PBE0": 2.54, "r²SCAN": 3.42, "PBEsol": 3.73, "PBEsol on the mesh": 2.64}, "axial_b_MHz": {"HSE06": -0.16, "DD-PBE0": -0.16, "r²SCAN": -0.16, "PBEsol": -0.19, "PBEsol on the mesh": -0.13}, "principal_values_in_HSE06_MHz": [2.71, 2.68, 2.2], "axis_of_b_in_HSE06": "0.99 -0.13 -0.09"}, {"nucleus": "¹⁴N", "count": 2, "place_Å": "1.56 2.04 -0.67", "from_the_nearest_atom_with_the_most_spin_Å": 3.52, "neighbours": "3 Al at 1.87 to 1.89 Å", "spin_on_each_atom": {"HSE06": 0.826, "DD-PBE0": 0.823, "r²SCAN": 0.79, "PBEsol": 0.7, "PBEsol on the mesh": 0.701}, "spin_in_its_sphere_in_HSE06": {"s": 0.02, "p": 0.515}, "isotropic_a_MHz": {"HSE06": 9.13, "DD-PBE0": 8.96, "r²SCAN": 16.4, "PBEsol": 6.62, "PBEsol on the mesh": 6.69}, "core's_part_of_a_in_HSE06_MHz": -12.3, "axial_b_MHz": {"HSE06": 12.4, "DD-PBE0": 12.4, "r²SCAN": 12.1, "PBEsol": 10.4, "PBEsol on the mesh": 10.4}, "principal_values_in_HSE06_MHz": [33.9, -3.28, -3.23], "axis_of_b_in_HSE06": "0.00 0.95 -0.32", "quadrupole_coupling_eQVzz/h_MHz": {"HSE06": 5.5, "DD-PBE0": 5.5, "r²SCAN": 5.26, "PBEsol": 4.54, "PBEsol on the mesh": 4.52}, "η_in_HSE06": 0.02}, {"nucleus": "¹⁴N", "count": 1, "role": "the one with the most spin in HSE06", "place_Å": "3.33 -1.01 -0.67", "neighbours": "3 Al at 1.87 to 1.89 Å", "spin_on_each_atom": {"HSE06": 0.844, "DD-PBE0": 0.842, "r²SCAN": 0.814, "PBEsol": 0.73, "PBEsol on the mesh": 0.736}, "spin_in_its_sphere_in_HSE06": {"s": 0.02, "p": 0.522}, "isotropic_a_MHz": {"HSE06": 9.2, "DD-PBE0": 9.04, "r²SCAN": 16.7, "PBEsol": 6.84, "PBEsol on the mesh": 6.91}, "core's_part_of_a_in_HSE06_MHz": -12.5, "axial_b_MHz": {"HSE06": 12.5, "DD-PBE0": 12.5, "r²SCAN": 12.3, "PBEsol": 10.7, "PBEsol on the mesh": 10.8}, "principal_values_in_HSE06_MHz": [34.3, -3.36, -3.32], "axis_of_b_in_HSE06": "0.82 -0.47 -0.32", "quadrupole_coupling_eQVzz/h_MHz": {"HSE06": 5.64, "DD-PBE0": 5.64, "r²SCAN": 5.44, "PBEsol": 4.76, "PBEsol on the mesh": 4.84}, "η_in_HSE06": 0.02}, {"nucleus": "²⁷Al", "count": 1, "place_Å": "-0.04 2.69 0.03", "from_the_nearest_atom_with_the_most_spin_Å": 5.05, "neighbours": "4 N at 1.87 to 1.92 Å", "spin_on_each_atom": {"HSE06": 0.0, "DD-PBE0": 0.001, "r²SCAN": -0.002, "PBEsol": 0.002, "PBEsol on the mesh": 0.002}, "spin_in_its_sphere_in_HSE06": {"s": -0.003, "p": -0.005, "d": 0.005}, "isotropic_a_MHz": {"HSE06": -10.2, "DD-PBE0": -10.1, "r²SCAN": -10.4, "PBEsol": -8.66, "PBEsol on the mesh": -8.47}, "axial_b_MHz": {"HSE06": 0.41, "DD-PBE0": 0.41, "r²SCAN": 0.32, "PBEsol": 0.36, "PBEsol on the mesh": 0.35}, "principal_values_in_HSE06_MHz": [-10.7, -10.5, -9.38], "axis_of_b_in_HSE06": "0.92 -0.14 -0.36", "quadrupole_coupling_eQVzz/h_MHz": {"HSE06": -2.99, "DD-PBE0": -3.0, "r²SCAN": -2.99, "PBEsol": -3.29, "PBEsol on the mesh": -3.22}, "η_in_HSE06": 0.38}, {"nucleus": "²⁷Al", "count": 1, "place_Å": "-0.04 -0.91 2.46", "from_the_nearest_atom_with_the_most_spin_Å": 4.6, "neighbours": "4 N at 1.86 to 1.92 Å", "spin_on_each_atom": {"HSE06": -0.003, "DD-PBE0": -0.002, "r²SCAN": -0.004, "PBEsol": 0.0, "PBEsol on the mesh": 0.0}, "spin_in_its_sphere_in_HSE06": {"s": -0.003, "p": -0.006, "d": 0.004}, "isotropic_a_MHz": {"HSE06": -9.81, "DD-PBE0": -9.74, "r²SCAN": -9.8, "PBEsol": -7.77, "PBEsol on the mesh": -7.89}, "axial_b_MHz": {"HSE06": 0.34, "DD-PBE0": 0.34, "r²SCAN": 0.26, "PBEsol": 0.31, "PBEsol on the mesh": 0.31}, "principal_values_in_HSE06_MHz": [-10.2, -10.1, -9.14], "axis_of_b_in_HSE06": "0.89 0.45 -0.06", "quadrupole_coupling_eQVzz/h_MHz": {"HSE06": -4.75, "DD-PBE0": -4.76, "r²SCAN": -4.67, "PBEsol": -4.82, "PBEsol on the mesh": -4.82}, "η_in_HSE06": 0.62}, {"nucleus": "²⁷Al", "count": 1, "place_Å": "4.71 0.05 0.02", "from_the_nearest_atom_with_the_most_spin_Å": 1.87, "neighbours": "4 N at 1.87 to 1.89 Å", "spin_on_each_atom": {"HSE06": 0.002, "DD-PBE0": 0.002, "r²SCAN": -0.001, "PBEsol": 0.003, "PBEsol on the mesh": 0.003}, "spin_in_its_sphere_in_HSE06": {"s": -0.003, "p": -0.005, "d": 0.005}, "isotropic_a_MHz": {"HSE06": -9.68, "DD-PBE0": -9.62, "r²SCAN": -9.89, "PBEsol": -8.35, "PBEsol on the mesh": -7.8}, "axial_b_MHz": {"HSE06": 0.39, "DD-PBE0": 0.4, "r²SCAN": 0.31, "PBEsol": 0.36, "PBEsol on the mesh": 0.33}, "principal_values_in_HSE06_MHz": [-10.1, -10.0, -8.89], "axis_of_b_in_HSE06": "0.65 0.64 0.40", "quadrupole_coupling_eQVzz/h_MHz": {"HSE06": -2.76, "DD-PBE0": -2.76, "r²SCAN": -2.71, "PBEsol": -2.87, "PBEsol on the mesh": -2.84}, "η_in_HSE06": 0.9}, {"nucleus": "²⁷Al", "count": 1, "place_Å": "3.09 -2.74 0.02", "from_the_nearest_atom_with_the_most_spin_Å": 1.88, "neighbours": "4 N at 1.87 to 1.89 Å", "spin_on_each_atom": {"HSE06": 0.001, "DD-PBE0": 0.001, "r²SCAN": -0.002, "PBEsol": 0.002, "PBEsol on the mesh": 0.002}, "spin_in_its_sphere_in_HSE06": {"s": -0.003, "p": -0.005, "d": 0.004}, "isotropic_a_MHz": {"HSE06": -9.51, "DD-PBE0": -9.45, "r²SCAN": -9.77, "PBEsol": -8.15, "PBEsol on the mesh": -8.05}, "axial_b_MHz": {"HSE06": 0.39, "DD-PBE0": 0.39, "r²SCAN": 0.3, "PBEsol": 0.35, "PBEsol on the mesh": 0.35}, "principal_values_in_HSE06_MHz": [-10.0, -9.77, -8.74], "axis_of_b_in_HSE06": "0.26 0.89 -0.38", "quadrupole_coupling_eQVzz/h_MHz": {"HSE06": -3.32, "DD-PBE0": -3.32, "r²SCAN": -3.16, "PBEsol": -3.18, "PBEsol on the mesh": -3.13}, "η_in_HSE06": 0.78}, {"nucleus": "²⁷Al", "count": 1, "place_Å": "1.56 1.86 2.51", "from_the_nearest_atom_with_the_most_spin_Å": 4.64, "neighbours": "4 N at 1.87 to 1.89 Å", "spin_on_each_atom": {"HSE06": 0.0, "DD-PBE0": 0.0, "r²SCAN": -0.002, "PBEsol": 0.002, "PBEsol on the mesh": 0.002}, "spin_in_its_sphere_in_HSE06": {"s": -0.003, "p": -0.005, "d": 0.004}, "isotropic_a_MHz": {"HSE06": -9.46, "DD-PBE0": -9.39, "r²SCAN": -9.38, "PBEsol": -7.48, "PBEsol on the mesh": -7.46}, "axial_b_MHz": {"HSE06": 0.31, "DD-PBE0": 0.32, "r²SCAN": 0.23, "PBEsol": 0.28, "PBEsol on the mesh": 0.28}, "principal_values_in_HSE06_MHz": [-9.94, -9.6, -8.83], "axis_of_b_in_HSE06": "-0.04 1.00 0.04", "quadrupole_coupling_eQVzz/h_MHz": {"HSE06": 3.63, "DD-PBE0": 3.63, "r²SCAN": 3.45, "PBEsol": 3.5, "PBEsol on the mesh": 3.49}, "η_in_HSE06": 0.28}], "agreement_between_methods": {"about": "Each is against HSE06. The overlap is 1 − Σ|s − s′|/Σ(|s| + |s′|) over all atoms, and is 1 where their spins are the same. The counts and the mean are over the shells above that have a principal value of 5 MHz or more in HSE06, and the mean is of the changes' sizes, in the principal value whose axis lies nearest to that of HSE06's largest. DD-PBE0 has nearly HSE06's share of exact exchange in this host, so their agreement is little test.", "DD-PBE0": {"overlap_of_the_atoms'_spins": 1.0, "shells_with_the_same_sign_of_a": "7 of 7", "same_strongest_shell": true, "mean_change_in_the_largest_principal_value_percent": 1}, "r²SCAN": {"overlap_of_the_atoms'_spins": 0.96, "shells_with_the_same_sign_of_a": "7 of 7", "same_strongest_shell": true, "mean_change_in_the_largest_principal_value_percent": 7}, "PBEsol": {"overlap_of_the_atoms'_spins": 0.88, "shells_with_the_same_sign_of_a": "7 of 7", "same_strongest_shell": true, "mean_change_in_the_largest_principal_value_percent": 17}}, "host_crystal": {"space_group": "P6_3mc", "primitive_cell_Å": ["3.1071 0.0000 0.0000", "-1.5536 2.6908 0.0000", "0.0000 0.0000 4.9789"], "supercell_matrix": [[-4, 0, 0], [1, -2, 2], [2, 5, 0]], "nearest_image_Å": 12.4}, "run_times": ["a rough start in PBEsol or PBEsol+U, an HSE06 relaxation, and the couplings in HSE06 and then in the three other methods, and in PBEsol on a mesh, in VASP (159 atoms): 2,695 s on 16 vCPUs (Intel Xeon).", "a rough start in PBEsol or PBEsol+U and an HSE06 relaxation of the other state, in VASP (159 atoms): 678 s on 16 vCPUs (AMD EPYC)."]}